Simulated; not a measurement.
{"material": "amorphous SiO₂/largely crystalline HfO₂ with an oxide layer of 75% Y and 25% W", "family": "dipole layers between amorphous silica and largely crystalline hafnia", "design": {"dopant": "Y", "codopant": "W", "share": 25}, "added_cations_1e14_per_cm2": {"W": 1.81, "Y": 5.44}, "method": "Learned potentials made this structure. NEP89 quenched the two films, and PET-MAD relaxed them, and then, with every mass set to 25 u, melted the middle of the stack at 5000 K, held it at 3200 K for 4.5 ps, cooled it to 1400 K in 9 ps and then to 100 K, and relaxed it. r²SCAN at 500 eV (PAW, Γ point, dipole correction) then relaxed it for up to 12 steps, towards 0.12 eV/Å. Atoms tagged 0 stayed where the potentials put them, and those tagged 2 moved as one body. The undoped stacks' and crystalline oxides' values were calculated beforehand in the DFT code, with the same PAW files. A threshold shift is the vacuum step of a blank, which is the same stack with a layer of HfO₂, less this stack's.", "check_against_measurements": "This method missed its check: for six elements, differences between mean shifts were 0.32 V off, where 0.25 was allowed and predicting no change gives 0.44. That supports a large change's direction, and not its size. The other quantities are unchecked. No measured shift was compared for W. Measured with Y alone, in other stacks: −0.14 V for 0.1 nm of its oxide, and −0.22 V for 0.7 nm (Zheng et al., IEEE Transactions on Electron Devices, 2022).", "limits": "There is no silicon channel, gate metal or fixed charge, and the layer was put at the interface by hand. The potentials have no explicit long-range electrostatics. PET-MAD's energies favour large dipoles more than r²SCAN's do, so it probably exaggerates differences between layers. The slab's free faces can set its gap. The melt's height is fixed by an assumed volume for each oxide, which the added thickness mostly repeats.", "note": "This is one small glass. Its step scatters from glass to glass by 0.6 to 1.2 V, depending on the layer, so only the mean of many is a prediction. A state's shares are as the DFT code divides it among the atoms, and another division would give other shares.", "zero_of_the_shifts": "The blank only adds HfO₂ to HfO₂, which should shift nothing, yet its vacuum step lies 0.26 ± 0.05 V from that of the stack with no layer, for an unknown cause. So the zero of these shifts is unsure by about that much, and those from the blank were mostly more negative than the measured ones.", "threshold_shift_of_all_cells_V": {"mean": -0.401, "standard_error": 0.072, "cells": 128, "mean_from_the_stack_with_no_layer": -0.137}, "r2SCAN": {"vacuum_step_hafnia_less_silica_eV": -0.617, "slab_gap_eV": 3.04, "highest_filled_state_shares": {"O": 0.94, "Si": 0.0, "Hf": 0.05, "W": 0.0, "Y": 0.01}, "lowest_empty_state_shares": {"O": 0.39, "Si": 0.0, "Hf": 0.08, "W": 0.52, "Y": 0.01}, "threshold_shift_V": -0.976, "largest_force_left_eV_per_angstrom": 0.106, "dopants": {"W": {"effective_coordination_number": 5.23, "oxygen_bond_angstrom": 1.885, "share_of_its_oxygens_on_Si": 0.0, "share_of_its_oxygens_on_Hf": 0.92}, "Y": {"effective_coordination_number": 5.12, "oxygen_bond_angstrom": 2.267, "share_of_its_oxygens_on_Si": 0.42, "share_of_its_oxygens_on_Hf": 0.65}}, "Si_O_Si_bridges": 43, "oxygens_on_one_Si": 10, "O_O_bonds": 0}, "structure_from_the_learned_potentials": {"cell_angstrom": [10.5, 10.5, 30.0], "elements": "O O O Si O O Si O O Si Si Si O O Si Si O Si O Si O Si Si Si O O Si O Si O O O Si Si O O Si O O Si O O Si O O O O O O O O O O Si O Si Si O O Si O O O O O O O O Si O O O O O O O Hf Hf Hf Hf Hf Hf O Hf O Hf O O O O Hf O Hf O O O Hf O O Hf O O O O O O Hf Hf O O O O Hf Hf O O O O O O O O O O Hf O O O O O Hf Hf Hf Hf O Hf O Hf O O O O O Hf O O O O O O O W Y Y O O O Y Y Y O O O Y W O O", "tags": "10010000100000111011110111110010001010000100001011110011000110000111010121122221211111121222112222112211111121212121211121222121221122221212122111111111111111111111111", "positions_angstrom": [[10.259, 2.038, 12.893], [1.394, 6.51, 7.646], [8.62, 4.161, 5.389], [0.506, 6.476, 11.208], [8.257, 10.079, 8.929], [5.277, 7.773, 5.861], [3.845, 8.242, 6.429], [9.301, 0.424, 6.827], [5.032, 8.289, 10.405], [4.896, 7.31, 9.139], [1.675, 0.043, 9.015], [8.517, 4.153, 8.517], [9.757, 8.275, 7.56], [2.667, 0.768, 7.978], [7.525, 0.746, 9.897], [8.641, 4.73, 11.423], [2.039, 4.06, 14.986], [6.628, 7.547, 6.715], [4.277, 5.959, 9.867], [2.567, 0.174, 12.058], [6.718, 2.152, 9.459], [2.434, 9.107, 14.649], [4.367, 3.67, 6.432], [5.431, 9.476, 11.414], [8.63, 1.042, 11.026], [2.092, 6.286, 11.382], [9.357, 6.409, 13.458], [10.338, 7.275, 12.443], [2.022, 5.938, 6.264], [6.277, 7.185, 8.282], [6.273, 10.486, 10.547], [3.202, 4.806, 6.297], [3.911, 0.792, 6.967], [8.727, 9.536, 7.478], [5.068, 2.243, 12.98], [3.847, 7.892, 8.033], [8.725, 1.836, 12.451], [3.892, 2.138, 6.009], [4.679, 3.568, 8.021], [0.535, 7.675, 8.367], [0.061, 2.708, 6.558], [8.504, 7.298, 14.491], [7.195, 4.681, 6.059], [7.486, 8.92, 6.647], [1.434, 8.998, 8.611], [0.747, 5.16, 5.547], [7.792, 1.203, 13.571], [3.81, 9.864, 6.186], [0.072, 7.107, 9.806], [8.202, 3.368, 12.08], [6.218, 9.093, 12.768], [2.577, 1.81, 12.32], [7.202, 4.192, 7.597], [10.064, 4.243, 6.209], [10.33, 4.923, 11.289], [3.647, 5.733, 11.378], [5.148, 2.332, 8.95], [7.341, 6.294, 5.998], [0.371, 0.977, 8.813], [3.992, 2.614, 11.883], [1.962, 10.471, 10.592], [2.702, 7.331, 5.674], [9.688, 4.899, 7.66], [8.979, 2.593, 8.634], [5.714, 4.137, 5.581], [4.556, 6.359, 12.51], [4.248, 2.305, 10.295], [8.164, 4.884, 9.897], [9.943, 1.676, 7.682], [3.342, 4.15, 11.832], [5.21, 1.019, 7.963], [4.122, 10.248, 11.982], [10.0, 0.897, 24.611], [3.131, 7.277, 17.302], [6.742, 1.332, 16.171], [1.251, 3.29, 22.595], [3.003, 4.707, 23.076], [1.251, 2.044, 24.183], [8.256, 7.289, 24.186], [9.84, 5.728, 19.134], [6.503, 4.708, 23.076], [8.064, 2.907, 20.359], [4.77, 1.441, 18.852], [8.219, 8.864, 20.302], [8.111, 4.564, 18.718], [3.008, 0.657, 18.032], [7.829, 9.678, 18.572], [8.262, 8.538, 22.604], [6.494, 9.66, 20.984], [1.252, 5.818, 22.796], [10.004, 9.953, 23.089], [1.254, 8.539, 22.603], [1.042, 3.027, 20.513], [10.051, 4.668, 20.876], [10.007, 8.585, 24.565], [3.002, 8.587, 24.559], [8.252, 2.042, 24.181], [3.0, 3.34, 24.551], [2.929, 4.3, 20.891], [4.678, 8.737, 20.494], [10.001, 3.338, 24.556], [4.751, 0.569, 22.792], [0.838, 7.076, 19.318], [5.068, 4.533, 19.28], [6.322, 2.129, 20.85], [4.068, 9.09, 14.683], [2.998, 5.935, 15.683], [6.388, 0.487, 17.964], [4.754, 5.822, 22.788], [3.142, 7.423, 20.359], [6.5, 3.338, 24.547], [6.952, 4.64, 20.977], [3.0, 9.955, 23.085], [1.476, 8.704, 20.433], [3.007, 6.144, 24.604], [5.791, 6.975, 20.489], [8.254, 0.565, 22.797], [5.078, 9.109, 18.58], [7.598, 2.034, 18.54], [3.07, 9.896, 20.99], [3.002, 0.899, 24.607], [2.009, 2.136, 17.157], [1.25, 0.567, 22.798], [4.749, 3.295, 22.592], [6.502, 9.956, 23.084], [2.59, 1.902, 19.857], [6.504, 6.145, 24.603], [9.425, 7.044, 17.463], [8.258, 3.29, 22.595], [8.255, 5.818, 22.792], [7.784, 6.869, 16.412], [4.512, 2.803, 20.398], [4.75, 2.045, 24.177], [4.755, 7.291, 24.182], [10.003, 6.143, 24.608], [10.004, 4.705, 23.08], [9.877, 2.015, 20.433], [1.254, 7.29, 24.187], [4.81, 6.574, 15.391], [6.505, 8.587, 24.556], [1.759, 9.649, 18.654], [4.753, 8.544, 22.6], [6.5, 0.898, 24.605], [4.75, 8.459, 16.612], [6.578, 8.479, 15.839], [4.481, 0.053, 16.73], [10.143, 3.275, 16.465], [0.952, 4.2, 18.757], [7.448, 5.058, 15.847], [8.104, 5.95, 12.378], [1.919, 7.533, 14.851], [1.33, 3.801, 16.734], [2.867, 5.662, 19.095], [0.997, 3.667, 13.035], [8.301, 6.867, 19.924], [1.039, 5.697, 16.738], [6.333, 6.606, 17.893], [6.123, 7.158, 13.702], [0.977, 8.045, 17.1], [7.939, 3.143, 16.651], [3.198, 4.544, 17.189], [10.145, 5.122, 13.947], [10.063, 9.446, 20.847], [5.905, 0.578, 14.22], [6.529, 5.717, 19.501], [1.834, 9.792, 15.996], [1.908, 9.824, 13.259]]}, "structure_after_r2SCAN": {"cell_angstrom": [10.5, 10.5, 30.0], "elements": "O O O Si O O Si O O Si Si Si O O Si Si O Si O Si O Si Si Si O O Si O Si O O O Si Si O O Si O O Si O O Si O O O O O O O O O O Si O Si Si O O Si O O O O O O O O Si O O O O O O O Hf Hf Hf Hf Hf Hf O Hf O Hf O O O O Hf O Hf O O O Hf O O Hf O O O O O O Hf Hf O O O O Hf Hf O O O O O O O O O O Hf O O O O O Hf Hf Hf Hf O Hf O Hf O O O O O Hf O O O O O O O W Y Y O O O Y Y Y O O O Y W O O", "tags": "10010000100000111011110111110010001010000100001011110011000110000111010121122221211111121222112222112211111121212121211121222121221122221212122111111111111111111111111", "positions_angstrom": [[10.349, 2.066, 12.853], [1.394, 6.51, 7.646], [8.62, 4.161, 5.389], [0.606, 6.473, 11.17], [8.257, 10.079, 8.929], [5.277, 7.773, 5.861], [3.845, 8.242, 6.429], [9.301, 0.424, 6.827], [5.015, 8.316, 10.38], [4.896, 7.31, 9.139], [1.675, 0.043, 9.015], [8.517, 4.153, 8.517], [9.757, 8.275, 7.56], [2.667, 0.768, 7.978], [7.553, 0.767, 9.891], [8.738, 4.747, 11.423], [2.215, 4.313, 14.915], [6.628, 7.547, 6.715], [4.364, 5.932, 9.86], [2.618, 0.24, 12.016], [6.719, 2.16, 9.453], [2.542, 9.334, 14.604], [4.367, 3.67, 6.432], [5.459, 9.481, 11.403], [8.706, 1.11, 10.955], [2.193, 6.314, 11.316], [9.495, 6.496, 13.424], [10.497, 7.305, 12.403], [2.022, 5.938, 6.264], [6.277, 7.185, 8.282], [6.334, 10.49, 10.566], [3.202, 4.806, 6.297], [3.911, 0.792, 6.967], [8.727, 9.536, 7.478], [5.145, 2.288, 12.973], [3.847, 7.892, 8.033], [8.818, 1.844, 12.408], [3.892, 2.138, 6.009], [4.679, 3.568, 8.021], [0.535, 7.675, 8.367], [0.061, 2.708, 6.558], [8.688, 7.502, 14.371], [7.195, 4.681, 6.059], [7.486, 8.92, 6.647], [1.434, 8.998, 8.611], [0.747, 5.16, 5.547], [7.88, 1.151, 13.473], [3.81, 9.864, 6.186], [0.087, 7.087, 9.794], [8.289, 3.402, 12.107], [6.234, 9.037, 12.73], [2.64, 1.862, 12.316], [7.202, 4.192, 7.597], [10.064, 4.243, 6.209], [10.426, 4.926, 11.278], [3.733, 5.738, 11.372], [5.148, 2.332, 8.95], [7.341, 6.294, 5.998], [0.371, 0.977, 8.813], [4.061, 2.643, 11.887], [1.964, 10.515, 10.58], [2.702, 7.331, 5.674], [9.688, 4.899, 7.66], [8.979, 2.593, 8.634], [5.714, 4.137, 5.581], [4.651, 6.35, 12.505], [4.264, 2.312, 10.296], [8.212, 4.885, 9.91], [9.943, 1.676, 7.682], [3.413, 4.175, 11.827], [5.21, 1.019, 7.963], [4.155, 10.292, 11.908], [10.292, 1.223, 24.503], [3.356, 7.556, 17.214], [6.98, 1.645, 16.09], [1.542, 3.616, 22.487], [3.295, 5.033, 22.969], [1.542, 2.371, 24.075], [8.548, 7.615, 24.078], [10.117, 6.02, 19.001], [6.794, 5.034, 22.968], [8.35, 3.226, 20.256], [5.061, 1.737, 18.786], [8.507, 9.163, 20.205], [8.378, 4.869, 18.596], [3.279, 0.976, 17.997], [8.108, 9.958, 18.471], [8.554, 8.865, 22.496], [6.782, 9.966, 20.87], [1.544, 6.144, 22.688], [10.295, 10.28, 22.981], [1.546, 8.865, 22.495], [1.313, 3.328, 20.43], [10.324, 4.976, 20.76], [10.298, 8.912, 24.458], [3.294, 8.914, 24.451], [8.543, 2.368, 24.073], [3.292, 3.666, 24.444], [3.222, 4.607, 20.785], [4.959, 9.049, 20.395], [10.293, 3.664, 24.449], [5.043, 0.895, 22.684], [1.089, 7.376, 19.236], [5.367, 4.839, 19.161], [6.618, 2.462, 20.765], [4.166, 9.406, 14.653], [3.208, 6.191, 15.602], [6.671, 0.789, 17.873], [5.045, 6.148, 22.68], [3.417, 7.739, 20.25], [6.791, 3.665, 24.439], [7.239, 4.968, 20.872], [3.292, 10.282, 22.977], [1.757, 9.012, 20.334], [3.298, 6.471, 24.497], [6.049, 7.277, 20.388], [8.546, 0.892, 22.689], [5.32, 9.424, 18.471], [7.861, 2.341, 18.441], [3.357, 10.215, 20.88], [3.293, 1.225, 24.5], [2.254, 2.407, 17.068], [1.541, 0.893, 22.69], [5.041, 3.621, 22.485], [6.793, 10.282, 22.977], [2.866, 2.215, 19.76], [6.795, 6.471, 24.496], [9.647, 7.358, 17.355], [8.549, 3.616, 22.487], [8.546, 6.144, 22.685], [7.996, 7.243, 16.315], [4.808, 3.125, 20.302], [5.042, 2.371, 24.069], [5.046, 7.618, 24.075], [10.294, 6.47, 24.501], [10.295, 5.031, 22.973], [10.154, 2.322, 20.337], [1.545, 7.616, 24.079], [5.008, 6.873, 15.326], [6.796, 8.913, 24.449], [2.039, 9.947, 18.566], [5.044, 8.87, 22.493], [6.791, 1.225, 24.497], [4.942, 8.758, 16.526], [6.775, 8.843, 15.749], [4.714, 0.372, 16.629], [10.35, 3.539, 16.405], [1.227, 4.47, 18.676], [7.597, 5.435, 15.722], [8.23, 6.001, 12.359], [2.085, 7.752, 14.818], [1.541, 4.064, 16.679], [3.139, 5.97, 18.995], [1.08, 3.7, 13.06], [8.584, 7.165, 19.815], [1.243, 5.963, 16.704], [6.58, 6.934, 17.803], [6.328, 7.11, 13.612], [1.193, 8.341, 17.042], [8.116, 3.494, 16.548], [3.431, 4.822, 17.097], [10.222, 5.182, 13.938], [10.344, 9.756, 20.741], [6.026, 0.653, 14.294], [6.818, 6.036, 19.4], [1.92, 10.062, 15.902], [1.935, 9.915, 13.201]]}, "run_times": ["melt and quench of 2 cells with the learned potential PET-MAD, 64 runs (167 atoms): 2,083 to 6,681 s each on 4 vCPUs (AMD EPYC, Intel Xeon).", "r²SCAN relaxation, 128 runs (167 atoms): 107 to 625 s each on 16 vCPUs (AMD EPYC, Intel Xeon).", "HSE06 single point, 4 runs (167 atoms): 434 to 575 s each on 16 vCPUs (AMD EPYC)."]}